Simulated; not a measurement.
{"material": "amorphous Ta₀.₆Hf₀.₄O₂.₃ on GaN", "family": "amorphous insulators on GaN and silicon carbide", "design": {"channel": "GaN", "host": "Ta", "guest": "Hf", "share": 0.4, "nitrogen": 0}, "what": "one cell of amorphous Ta₀.₆Hf₀.₄O₂.₃", "formula": "Hf12Ta18O69", "method": "Quenched from the melt with the learned potential PET-MAD, which also gave the vibrations, and relaxed with its cell in r²SCAN (our DFT code). The gap with vibrations is from one snapshot, so its difference from the gap at rest is noisy. A gap is at Γ. It passes over one filled level for every 20 anions, and up to as many empty ones that are spread over fewer than ten atoms. The optical permittivity is from r²SCAN in VASP.", "check_against_measurements": {"summary": "Barriers for holes were compared with 18 photoemission values from three groups, mostly of simple oxides on GaN. A change of insulator within one group's values was 0.63 eV off, against 1.03 eV for predicting no change, but among the metal oxides alone it was hardly better than predicting no change. Barriers for electrons failed the same check (1.6 eV off, no better than no change), and oxynitrides, the interface's own dipole and the other properties are unchecked.", "properties": {"barrier for holes": {"bar": "missed, with an error in a change of 0.63 eV, where 0.5 was allowed and predicting no change gives 1.03", "least_change_taken_as_resolved": "0.65 eV"}}, "failed": {"barrier for electrons": "an error in a change of 1.63 eV, against a bar of 0.50 and 1.60 for predicting no change"}}, "known_limit": "Against 12 measured cases on GaN and SiC, ten of this method's conduction edges were within about 0.8 eV, as often high as low. MgO's was about 3 eV too low, and that of an oxide of Al and Ti 1.5 eV too high. So a change in the barrier for electrons between insulators was no better than predicting none.", "caveats": ["By our own rule, a cell is partly crystallised if its cations' strongest Bragg peak is over half a perfect crystal's. Glassy ones have 0.15 to 0.4 of it, and some lie between.", "The hybrid's gaps of these glasses can miss those of real films by about 2 eV either way. Silica's is 9.9 eV against a measured 8.9 (Afanas'ev and Stesmans, 2000), and MgO's barriers on GaN are 2.3 eV for holes and 0.1 for electrons, against a measured 1.2 and 2.8 (Supardan and colleagues, 2019)."], "quench_ps": 14.1, "partly_crystallised": false, "density_g_cm3": 7.232, "optical_permittivity_zz": 3.94, "gap_ev": {"r2scan": 4.234, "hse06": 5.319, "dielectric_dependent_pbe0": 6.121, "dielectric_dependent_pbe0_with_vibrations": 5.712}, "cations": {"Hf": {"anions_around": 6.167, "median_bond_angstrom": 2.094}, "Ta": {"anions_around": 5.333, "median_bond_angstrom": 1.936}}, "largest_force_left_ev_angstrom": 0.059, "structure_from_learned_potential": {"lattice_angstrom": [[11.45, 0.0, 0.0], [0.0, 11.45, 0.0], [0.0, 0.0, 11.45]], "sites_fractional": [["Hf", 0.2388, 0.8465, 0.4992], ["O", 0.4932, 0.3333, 0.0886], ["O", 0.0712, 0.8431, 0.597], ["O", 0.1196, 0.6632, 0.1588], ["Hf", 0.3315, 0.4225, 0.0833], ["Ta", 0.5555, 0.865, 0.5387], ["Ta", 0.5676, 0.071, 0.792], ["Ta", 0.8459, 0.2057, 0.9453], ["O", 0.6562, 0.537, 0.9877], ["O", 0.6749, 0.6251, 0.3455], ["O", 0.8214, 0.5576, 0.832], ["Ta", 0.0039, 0.4276, 0.4476], ["O", 0.6898, 0.123, 0.687], ["O", 0.8104, 0.4772, 0.1748], ["O", 0.4058, 0.7902, 0.5581], ["Ta", 0.3422, 0.0197, 0.2361], ["Ta", 0.3773, 0.6181, 0.6376], ["O", 0.4617, 0.6418, 0.7697], ["Hf", 0.5912, 0.371, 0.9501], ["O", 0.6108, 0.3738, 0.3484], ["O", 0.1929, 0.199, 0.433], ["O", 0.7046, 0.5334, 0.619], ["O", 0.3388, 0.3188, 0.2426], ["O", 0.7634, 0.2182, 0.4315], ["O", 0.2949, 0.0079, 0.585], ["Hf", 0.5029, 0.2589, 0.2564], ["O", 0.9201, 0.1088, 0.5925], ["O", 0.1649, 0.4284, 0.376], ["Ta", 0.7448, 0.6579, 0.719], ["Hf", 0.054, 0.6754, 0.6673], ["Hf", 0.3566, 0.3239, 0.7434], ["O", 0.8299, 0.9626, 0.4543], ["O", 0.0665, 0.3297, 0.7935], ["O", 0.1953, 0.5195, 0.9855], ["Hf", 0.1597, 0.2698, 0.2733], ["Hf", 0.8483, 0.6138, 0.2923], ["O", 0.532, 0.9463, 0.6964], ["Ta", 0.2766, 0.8753, 0.961], ["O", 0.1642, 0.3438, 0.1139], ["O", 0.3058, 0.478, 0.6821], ["Ta", 0.1812, 0.5881, 0.2896], ["O", 0.3287, 0.9305, 0.3702], ["O", 0.8105, 0.0716, 0.0296], ["O", 0.5607, 0.7063, 0.1076], ["O", 0.2606, 0.0373, 0.9435], ["O", 0.6165, 0.0147, 0.4971], ["Ta", 0.1103, 0.36, 0.9482], ["O", 0.6471, 0.1957, 0.9244], ["O", 0.7936, 0.7557, 0.21], ["O", 0.4148, 0.2752, 0.5779], ["O", 0.011, 0.5513, 0.3122], ["O", 0.4767, 0.1029, 0.1625], ["Ta", 0.6345, 0.7802, 0.2318], ["O", 0.9107, 0.6665, 0.035], ["O", 0.4177, 0.1406, 0.7837], ["Ta", 0.0759, 0.6414, 0.9964], ["Hf", 0.6297, 0.5095, 0.4624], ["O", 0.9956, 0.2415, 0.0008], ["O", 0.2757, 0.3254, 0.912], ["O", 0.6539, 0.7174, 0.8469], ["O", 0.2098, 0.1084, 0.2174], ["O", 0.7807, 0.3586, 0.9723], ["O", 0.084, 0.0602, 0.7585], ["O", 0.642, 0.9322, 0.1778], ["O", 0.2218, 0.7033, 0.3913], ["O", 0.5595, 0.8194, 0.3761], ["Ta", 0.523, 0.6595, 0.9415], ["O", 0.0194, 0.3078, 0.555], ["Hf", 0.7908, 0.3227, 0.2877], ["Hf", 0.6376, 0.0704, 0.0759], ["O", 0.8297, 0.4583, 0.4124], ["Ta", 0.3241, 0.1585, 0.5122], ["O", 0.6619, 0.7642, 0.601], ["Ta", 0.7615, 0.0961, 0.5348], ["O", 0.5769, 0.9866, 0.9319], ["O", 0.9152, 0.7281, 0.418], ["O", 0.4741, 0.5583, 0.516], ["Ta", 0.8251, 0.529, 0.9965], ["O", 0.8835, 0.731, 0.6768], ["O", 0.9737, 0.3034, 0.3061], ["Ta", 0.0273, 0.1969, 0.6885], ["O", 0.2208, 0.2082, 0.6712], ["O", 0.4427, 0.5174, 0.9723], ["O", 0.988, 0.473, 0.9841], ["O", 0.6825, 0.2194, 0.1888], ["O", 0.8885, 0.1933, 0.7925], ["O", 0.2752, 0.8753, 0.7929], ["O", 0.0227, 0.5434, 0.5603], ["Hf", 0.2557, 0.0453, 0.767], ["O", 0.4077, 0.7721, 0.9541], ["O", 0.1351, 0.799, 0.9818], ["Ta", 0.9636, 0.8697, 0.47], ["O", 0.3149, 0.5441, 0.2068], ["O", 0.3287, 0.9033, 0.1263], ["O", 0.5149, 0.3633, 0.8007], ["O", 0.07, 0.6406, 0.8294], ["O", 0.4217, 0.144, 0.3742], ["O", 0.0914, 0.9142, 0.3887], ["O", 0.226, 0.6928, 0.6198]]}, "structure_after_r2scan": {"lattice_angstrom": [[11.269, -0.267, 0.169], [-0.267, 11.822, -0.039], [0.169, -0.039, 11.216]], "sites_fractional": [["Hf", 0.2383, 0.842, 0.5041], ["O", 0.4958, 0.3353, 0.0873], ["O", 0.0837, 0.8324, 0.6125], ["O", 0.1521, 0.669, 0.1634], ["Hf", 0.3334, 0.4151, 0.0874], ["Ta", 0.5573, 0.8671, 0.5418], ["Ta", 0.5595, 0.0787, 0.7905], ["Ta", 0.8316, 0.2112, 0.9388], ["O", 0.6597, 0.5406, 0.9738], ["O", 0.6804, 0.6183, 0.326], ["O", 0.8424, 0.5951, 0.8317], ["Ta", 0.9989, 0.4348, 0.4515], ["O", 0.6883, 0.1264, 0.6791], ["O", 0.8075, 0.4693, 0.1659], ["O", 0.4065, 0.7892, 0.5616], ["Ta", 0.3346, 0.0246, 0.236], ["Ta", 0.3784, 0.6126, 0.6313], ["O", 0.4646, 0.636, 0.7644], ["Hf", 0.5896, 0.3771, 0.9403], ["O", 0.6125, 0.3706, 0.3484], ["O", 0.1876, 0.1973, 0.4419], ["O", 0.7041, 0.5519, 0.6188], ["O", 0.3376, 0.3157, 0.2482], ["O", 0.7647, 0.2073, 0.4197], ["O", 0.2908, 0.0067, 0.5886], ["Hf", 0.5035, 0.2598, 0.2527], ["O", 0.9264, 0.1169, 0.5799], ["O", 0.1639, 0.4301, 0.3801], ["Ta", 0.7457, 0.6734, 0.7167], ["Hf", 0.0556, 0.6727, 0.6813], ["Hf", 0.3547, 0.3238, 0.7398], ["O", 0.8318, 0.9477, 0.4781], ["O", 0.0746, 0.3242, 0.7955], ["O", 0.199, 0.5139, 0.9996], ["Hf", 0.1558, 0.2672, 0.2821], ["Hf", 0.8584, 0.6215, 0.2671], ["O", 0.5242, 0.956, 0.6931], ["Ta", 0.2711, 0.8718, 0.965], ["O", 0.1625, 0.3343, 0.1165], ["O", 0.3105, 0.4705, 0.6745], ["Ta", 0.1939, 0.5859, 0.296], ["O", 0.3235, 0.9345, 0.371], ["O", 0.8034, 0.0742, 0.0156], ["O", 0.5612, 0.7047, 0.1034], ["O", 0.2477, 0.0296, 0.9512], ["O", 0.616, 0.0117, 0.4853], ["Ta", 0.107, 0.363, 0.9529], ["O", 0.642, 0.2009, 0.9209], ["O", 0.7988, 0.77, 0.2072], ["O", 0.4186, 0.2675, 0.5746], ["O", 0.0168, 0.5539, 0.3085], ["O", 0.4712, 0.1091, 0.1553], ["Ta", 0.6379, 0.7819, 0.2284], ["O", 0.923, 0.6441, 0.0768], ["O", 0.41, 0.1428, 0.7868], ["Ta", 0.0877, 0.6354, 0.0103], ["Hf", 0.6392, 0.5114, 0.4528], ["O", 0.9754, 0.259, 0.0084], ["O", 0.2773, 0.3292, 0.9137], ["O", 0.652, 0.7242, 0.8503], ["O", 0.2019, 0.108, 0.2224], ["O", 0.7783, 0.3701, 0.9459], ["O", 0.0718, 0.0615, 0.7588], ["O", 0.6329, 0.9314, 0.1768], ["O", 0.2399, 0.6979, 0.3982], ["O", 0.5689, 0.8076, 0.3811], ["Ta", 0.5154, 0.6589, 0.9411], ["O", 0.015, 0.3201, 0.56], ["Hf", 0.7923, 0.3232, 0.284], ["Hf", 0.632, 0.066, 0.0758], ["O", 0.8264, 0.4567, 0.4114], ["Ta", 0.3211, 0.1525, 0.5134], ["O", 0.666, 0.7804, 0.6122], ["Ta", 0.7646, 0.0922, 0.5283], ["O", 0.5638, 0.9923, 0.9295], ["O", 0.9015, 0.7179, 0.4138], ["O", 0.4811, 0.562, 0.5062], ["Ta", 0.8262, 0.5261, 0.9902], ["O", 0.8892, 0.7491, 0.6575], ["O", 0.9732, 0.3076, 0.3075], ["Ta", 0.0317, 0.1973, 0.6836], ["O", 0.2203, 0.2035, 0.6727], ["O", 0.4455, 0.5111, 0.9699], ["O", 0.9911, 0.48, 0.9643], ["O", 0.6842, 0.2203, 0.1797], ["O", 0.8866, 0.1968, 0.7869], ["O", 0.2723, 0.8786, 0.7943], ["O", 0.0147, 0.5492, 0.566], ["Hf", 0.2438, 0.0425, 0.7745], ["O", 0.3904, 0.7557, 0.9555], ["O", 0.1254, 0.7998, 0.9959], ["Ta", 0.9518, 0.8449, 0.4948], ["O", 0.3269, 0.5352, 0.2125], ["O", 0.333, 0.9079, 0.1254], ["O", 0.5185, 0.3623, 0.7884], ["O", 0.0952, 0.6469, 0.8422], ["O", 0.4184, 0.1416, 0.3689], ["O", 0.0843, 0.8898, 0.4059], ["O", 0.2257, 0.6785, 0.6247]]}, "run_times": ["r²SCAN and HSE06 on the channel's crystal in our DFT code (4 atoms): 11 s on 16 vCPUs (Intel Xeon).", "melt, quench and vibrations of the glass with PET-MAD, 6 runs (99 atoms): 2,014 to 2,420 s each on 4 vCPUs (AMD EPYC).", "r²SCAN relaxation of the glass in our DFT code, 6 runs (99 atoms): 110 to 450 s each on 16 vCPUs (AMD EPYC, Intel Xeon).", "levels of the glass in our DFT code, once with HSE06 and twice with dielectric-dependent PBE0, 6 runs (99 atoms): 310 to 580 s each on 16 vCPUs (AMD EPYC, Intel Xeon).", "melt and quench of the insulator on the channel with PET-MAD, 10 runs (276 atoms): 1,112 to 1,823 s each on 16 vCPUs (AMD EPYC, Intel Xeon).", "r²SCAN relaxation of the stack in our DFT code, 10 runs (366 atoms): 374 to 1,353 s each on 16 vCPUs (AMD EPYC, Intel Xeon)."]}